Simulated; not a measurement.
{"material": "amorphous SiO₂/largely crystalline HfO₂ with an oxide layer of 50% Nd and 50% Sc", "family": "dipole layers between amorphous silica and largely crystalline hafnia", "design": {"dopant": "Sc", "codopant": "Nd", "share": 50}, "added_cations_1e14_per_cm2": {"Nd": 3.63, "Sc": 3.63}, "method": "Learned potentials made this structure. NEP89 quenched the two films, and PET-MAD relaxed them, and then, with every mass set to 25 u, melted the middle of the stack at 5000 K, held it at 3200 K for 4.5 ps, cooled it to 1400 K in 9 ps and then to 100 K, and relaxed it. r²SCAN in our DFT code at 500 eV (PAW, Γ point, dipole correction) then relaxed it for up to 12 steps, towards 0.12 eV/Å. Atoms tagged 0 stayed where the potentials put them, and those tagged 2 moved as one body. The undoped stacks' and crystalline oxides' values were calculated beforehand in our DFT code, with the same PAW files. A threshold shift is the vacuum step of a blank, which is the same stack with a layer of HfO₂, less this stack's. The learned potential is poor for open 4f shells, so it melted La in place of Nd, and only the DFT relaxation tells the two apart. There Nd is trivalent, with its 4f electrons held in the core, so their levels are left out of the gap.", "check_against_measurements": "This method missed its check: for six elements, differences between mean shifts were 0.32 V off, where 0.25 was allowed and predicting no change gives 0.44. That supports a large change's direction, and not its size. The other quantities are unchecked. No measured shift was compared for Nd. Measured with Sc alone, in other stacks: −0.05 V for a whole film of its oxide, with fixed charge taken out (Adachi et al., ECS Transactions 11(4), 157, 2007).", "limits": "There is no silicon channel, gate metal or fixed charge, and the layer was put at the interface by hand. The potentials have no explicit long-range electrostatics. PET-MAD's energies favour large dipoles more than r²SCAN's do, so it probably exaggerates differences between layers. The slab's free faces can set its gap. The melt's height is fixed by an assumed volume for each oxide, which the added thickness mostly repeats.", "note": "This is one small glass. Its step scatters from glass to glass by 0.6 to 1.2 V, depending on the layer, so only the mean of many is a prediction. A state's shares are as our DFT code divides it among the atoms, and another division would give other shares.", "caution": "Some of these results are doubtful; see the notes after them.", "zero_of_the_shifts": "The blank only adds HfO₂ to HfO₂, which should shift nothing, yet its vacuum step lies 0.26 ± 0.05 V from that of the stack with no layer, for an unknown cause. So the zero of these shifts is unsure by about that much, and those from the blank were mostly more negative than the measured ones.", "threshold_shift_of_all_cells_V": {"mean": -0.433, "standard_error": 0.063, "cells": 128, "mean_from_the_stack_with_no_layer": -0.168}, "r2SCAN": {"vacuum_step_hafnia_less_silica_eV": 0.208, "slab_gap_eV": 3.913, "highest_filled_state_shares": {"O": 0.96, "Si": 0.0, "Hf": 0.04, "Nd": 0.0, "Sc": 0.0}, "lowest_empty_state_shares": {"O": 0.69, "Si": 0.16, "Hf": 0.02, "Nd": 0.05, "Sc": 0.08}, "threshold_shift_V": -2.207, "largest_force_left_eV_per_angstrom": 0.055, "dopants": {"Nd": {"effective_coordination_number": 5.41, "oxygen_bond_angstrom": 2.408, "share_of_its_oxygens_on_Si": 0.29, "share_of_its_oxygens_on_Hf": 0.52}, "Sc": {"effective_coordination_number": 3.96, "oxygen_bond_angstrom": 2.016, "share_of_its_oxygens_on_Si": 0.44, "share_of_its_oxygens_on_Hf": 0.31}}, "Si_O_Si_bridges": 45, "oxygens_on_one_Si": 6, "O_O_bonds": 0}, "HSE06_on_that_structure": {"vacuum_step_hafnia_less_silica_eV": 0.18, "slab_gap_eV": 4.919}, "structure_from_the_learned_potentials": {"cell_angstrom": [10.5, 10.5, 29.0], "elements": "O O O O Si O O Si O O O Si O O Si O O Si O O O O O O O O O O Si O Si O Si O O Si O Si O O O O Si O Si O O Si O O Si Si Si O O Si O O O O O Si Si O Si Si O Si Si Si O O O O O O O O O O O Hf Hf O Hf Hf O O O O O O O O O O O O O Hf O Hf O Hf O O O Hf O O O O Hf O O O O O Hf O Hf O Hf Hf Hf Hf Hf Hf Hf Hf O O O Hf Hf O O Hf O O O Hf O Hf O O O O Nd Sc Sc O O O Sc Nd Sc O Nd Nd O O O O", "tags": "10111101010011110011001101001001100010001001010101010111000000010100100111211111222121211122212122222212121112221111221211211111212212222222111211111111111111111111", "positions_angstrom": [[1.291, 1.921, 9.924], [8.316, 8.392, 5.421], [4.53, 4.787, 12.343], [1.924, 0.271, 11.855], [2.426, 1.697, 11.093], [8.534, 4.888, 12.204], [6.318, 6.711, 5.242], [4.4, 4.988, 14.005], [1.421, 1.264, 5.496], [6.231, 0.807, 10.428], [6.534, 1.057, 5.921], [5.37, 5.598, 5.934], [4.392, 9.459, 10.258], [4.273, 5.182, 9.667], [8.59, 9.021, 11.476], [0.401, 5.436, 14.331], [9.181, 1.003, 5.562], [1.27, 0.757, 8.793], [7.764, 10.187, 12.208], [8.011, 2.299, 11.589], [0.269, 9.429, 5.697], [5.67, 9.144, 5.729], [8.089, 7.552, 12.08], [3.27, 7.454, 9.046], [2.613, 5.385, 7.537], [6.558, 5.751, 10.827], [7.86, 4.992, 8.098], [8.038, 2.604, 7.279], [4.97, 5.615, 11.06], [3.978, 0.631, 5.697], [2.709, 4.539, 6.153], [9.052, 6.251, 9.983], [3.56, 8.125, 10.484], [3.137, 3.019, 6.45], [5.168, 0.045, 7.994], [8.206, 8.943, 8.321], [1.133, 9.837, 9.563], [0.126, 0.5, 6.08], [1.202, 4.577, 5.561], [2.591, 0.856, 7.866], [2.629, 2.642, 12.34], [9.595, 8.329, 7.742], [6.825, 8.054, 6.004], [4.547, 7.189, 11.408], [2.78, 1.459, 6.365], [3.78, 1.415, 10.193], [8.992, 4.563, 5.759], [8.063, 6.127, 11.258], [10.44, 6.802, 5.768], [5.848, 4.475, 14.551], [10.389, 5.257, 6.241], [1.168, 9.51, 11.151], [3.793, 6.082, 8.378], [10.194, 9.166, 11.714], [9.433, 3.729, 9.978], [6.958, 1.108, 11.88], [3.939, 5.173, 5.265], [8.042, 10.459, 7.756], [7.034, 8.044, 7.632], [0.086, 0.824, 7.692], [4.993, 6.322, 7.334], [9.786, 8.22, 6.127], [7.77, 4.099, 6.749], [8.193, 8.981, 9.915], [9.235, 4.966, 8.968], [4.897, 0.361, 9.62], [6.305, 4.276, 6.09], [5.329, 0.082, 6.371], [9.153, 3.434, 11.571], [7.97, 1.132, 6.644], [10.423, 5.112, 7.876], [2.181, 8.255, 11.328], [7.168, 6.907, 19.632], [9.957, 3.419, 20.152], [5.756, 7.0, 23.704], [9.896, 6.991, 20.037], [4.772, 3.548, 20.114], [4.661, 2.061, 15.631], [4.65, 10.367, 20.11], [7.479, 5.973, 17.108], [8.519, 1.748, 21.941], [1.799, 8.745, 23.33], [4.385, 10.497, 22.231], [9.231, 0.113, 16.299], [9.633, 3.499, 22.23], [5.892, 5.266, 19.623], [5.797, 5.243, 21.748], [2.257, 5.882, 17.207], [7.135, 10.443, 19.765], [7.427, 8.676, 17.833], [8.198, 6.995, 23.756], [2.947, 10.496, 23.754], [3.27, 5.247, 21.942], [2.227, 8.72, 18.074], [0.506, 6.998, 23.702], [1.836, 3.552, 19.135], [5.756, 3.496, 23.705], [0.549, 8.745, 21.745], [2.947, 3.496, 23.758], [1.798, 5.246, 23.33], [8.198, 10.496, 23.754], [7.051, 8.745, 23.331], [4.77, 8.626, 18.011], [1.799, 1.744, 23.33], [4.493, 9.466, 13.842], [0.547, 5.247, 21.744], [9.898, 0.094, 20.009], [0.816, 8.732, 19.674], [4.61, 7.01, 20.141], [3.27, 1.748, 21.941], [8.521, 8.746, 21.941], [8.518, 5.247, 21.94], [8.575, 3.348, 17.867], [1.219, 2.298, 15.165], [4.877, 5.71, 17.88], [1.958, 1.187, 17.696], [8.198, 3.498, 23.758], [5.797, 1.738, 21.748], [3.333, 7.019, 18.472], [0.546, 1.737, 21.746], [3.403, 10.414, 18.519], [7.163, 3.734, 19.262], [7.05, 1.744, 23.332], [6.125, 8.715, 19.645], [8.619, 10.465, 18.225], [0.631, 5.106, 19.632], [0.782, 1.778, 19.594], [0.586, 0.738, 16.197], [4.384, 3.498, 22.234], [5.991, 1.816, 19.54], [2.947, 6.996, 23.755], [5.798, 8.744, 21.748], [1.968, 0.018, 19.94], [9.635, 10.497, 22.229], [7.05, 5.246, 23.332], [3.27, 8.746, 21.941], [0.507, 3.498, 23.7], [4.385, 6.998, 22.231], [5.757, 10.497, 23.704], [0.506, 10.497, 23.702], [4.519, 1.616, 18.235], [8.878, 7.062, 18.163], [1.663, 9.898, 15.264], [9.635, 6.997, 22.229], [7.368, 1.632, 17.968], [9.993, 1.858, 18.003], [1.871, 6.83, 19.819], [6.097, 1.532, 13.173], [3.244, 3.439, 17.098], [6.372, 2.592, 14.954], [1.278, 3.715, 13.75], [4.118, 6.568, 14.3], [3.143, 4.197, 14.626], [8.088, 3.43, 15.938], [5.38, 7.897, 13.515], [3.381, 0.815, 14.116], [6.153, 7.342, 16.748], [9.745, 7.09, 16.248], [1.338, 7.202, 15.502], [8.508, 5.634, 14.959], [10.0, 8.828, 18.215], [6.72, 7.457, 14.896], [10.392, 3.077, 12.458], [9.774, 5.088, 18.134]]}, "structure_after_r2SCAN": {"cell_angstrom": [10.5, 10.5, 29.0], "elements": "O O O O Si O O Si O O O Si O O Si O O Si O O O O O O O O O O Si O Si O Si O O Si O Si O O O O Si O Si O O Si O O Si Si Si O O Si O O O O O Si Si O Si Si O Si Si Si O O O O O O O O O O O Hf Hf O Hf Hf O O O O O O O O O O O O O Hf O Hf O Hf O O O Hf O O O O Hf O O O O O Hf O Hf O Hf Hf Hf Hf Hf Hf Hf Hf O O O Hf Hf O O Hf O O O Hf O Hf O O O O Nd Sc Sc O O O Sc Nd Sc O Nd Nd O O O O", "tags": "10111101010011110011001101001001100010001001010101010111000000010100100111211111222121211122212122222212121112221111221211211111212212222222111211111111111111111111", "positions_angstrom": [[1.331, 1.92, 9.913], [8.316, 8.392, 5.421], [4.63, 4.804, 12.365], [2.002, 0.241, 11.793], [2.502, 1.672, 11.039], [8.629, 4.843, 12.156], [6.318, 6.711, 5.242], [4.644, 4.799, 14.052], [1.421, 1.264, 5.496], [6.331, 0.773, 10.33], [6.534, 1.057, 5.921], [5.37, 5.598, 5.934], [4.457, 9.45, 10.277], [4.284, 5.156, 9.65], [8.653, 8.984, 11.452], [0.582, 5.212, 14.17], [9.181, 1.003, 5.562], [1.27, 0.757, 8.793], [7.878, 10.181, 12.161], [8.076, 2.271, 11.573], [0.269, 9.429, 5.697], [5.67, 9.144, 5.729], [8.082, 7.533, 12.003], [3.315, 7.469, 9.03], [2.613, 5.385, 7.537], [6.612, 5.677, 10.798], [7.86, 4.992, 8.098], [8.038, 2.604, 7.279], [5.02, 5.562, 11.034], [3.978, 0.631, 5.697], [2.709, 4.539, 6.153], [9.089, 6.245, 9.97], [3.634, 8.11, 10.478], [3.137, 3.019, 6.45], [5.168, 0.045, 7.994], [8.206, 8.943, 8.321], [1.143, 9.828, 9.54], [0.126, 0.5, 6.08], [1.202, 4.577, 5.561], [2.591, 0.856, 7.866], [2.816, 2.594, 12.263], [9.595, 8.329, 7.742], [6.825, 8.054, 6.004], [4.62, 7.146, 11.358], [2.78, 1.459, 6.365], [3.838, 1.397, 10.121], [8.992, 4.563, 5.759], [8.106, 6.086, 11.244], [10.44, 6.802, 5.768], [6.073, 4.132, 14.432], [10.389, 5.257, 6.241], [1.224, 9.472, 11.122], [3.793, 6.082, 8.378], [10.258, 9.1, 11.68], [9.451, 3.7, 9.927], [7.037, 1.053, 11.79], [3.939, 5.173, 5.265], [8.042, 10.459, 7.756], [7.034, 8.044, 7.632], [0.086, 0.824, 7.692], [4.993, 6.322, 7.334], [9.786, 8.22, 6.127], [7.77, 4.099, 6.749], [8.23, 8.978, 9.9], [9.235, 4.966, 8.968], [4.955, 0.339, 9.605], [6.305, 4.276, 6.09], [5.329, 0.082, 6.371], [9.246, 3.376, 11.524], [7.97, 1.132, 6.644], [10.423, 5.112, 7.876], [2.244, 8.227, 11.298], [7.293, 6.371, 19.272], [10.065, 2.844, 19.581], [5.921, 6.412, 23.203], [10.058, 6.405, 19.556], [4.904, 2.978, 19.59], [4.731, 1.753, 15.369], [4.784, 9.728, 19.612], [7.393, 5.385, 16.845], [8.684, 1.16, 21.44], [1.964, 8.157, 22.829], [4.55, 9.909, 21.73], [9.444, -0.455, 15.798], [9.798, 2.91, 21.73], [6.042, 4.678, 19.114], [5.962, 4.655, 21.247], [2.008, 5.246, 17.207], [7.285, 9.903, 19.274], [7.51, 8.133, 17.39], [8.363, 6.406, 23.255], [3.112, 9.908, 23.254], [3.435, 4.659, 21.441], [2.316, 8.092, 17.55], [0.671, 6.41, 23.201], [1.995, 2.949, 18.818], [5.921, 2.908, 23.204], [0.714, 8.156, 21.244], [3.112, 2.908, 23.257], [1.963, 4.658, 22.829], [8.363, 9.908, 23.253], [7.216, 8.157, 22.83], [4.862, 8.007, 17.532], [1.964, 1.156, 22.829], [4.921, 9.256, 13.735], [0.712, 4.659, 21.243], [10.049, -0.493, 19.517], [0.942, 8.185, 19.213], [4.775, 6.415, 19.644], [3.435, 1.16, 21.44], [8.686, 8.158, 21.44], [8.683, 4.659, 21.439], [8.802, 2.77, 17.59], [1.494, 1.971, 14.892], [4.784, 4.961, 17.469], [2.115, 0.65, 17.283], [8.362, 2.91, 23.257], [5.962, 1.15, 21.247], [3.431, 6.423, 18.107], [0.711, 1.149, 21.245], [3.544, 9.815, 18.029], [7.306, 3.112, 18.883], [7.214, 1.156, 22.831], [6.251, 8.173, 19.16], [8.755, 9.874, 17.706], [0.841, 4.624, 19.056], [0.952, 1.195, 19.145], [0.74, 0.359, 15.773], [4.549, 2.909, 21.733], [6.157, 1.236, 19.058], [3.112, 6.408, 23.254], [5.963, 8.156, 21.247], [2.132, -0.594, 19.461], [9.8, 9.909, 21.728], [7.215, 4.658, 22.831], [3.435, 8.158, 21.44], [0.672, 2.91, 23.199], [4.55, 6.41, 21.73], [5.922, 9.909, 23.203], [0.671, 9.908, 23.201], [4.665, 0.992, 17.8], [8.875, 6.505, 17.829], [1.888, 9.53, 14.886], [9.8, 6.409, 21.728], [7.505, 1.08, 17.438], [10.166, 1.245, 17.534], [2.057, 6.366, 19.535], [6.078, 1.39, 13.014], [3.386, 2.957, 16.899], [6.524, 2.217, 14.861], [1.51, 3.553, 13.66], [4.594, 6.371, 14.543], [3.33, 4.082, 14.615], [8.345, 2.943, 15.621], [5.715, 7.663, 13.338], [3.599, 0.518, 13.894], [6.163, 6.762, 16.214], [9.629, 6.662, 15.918], [1.216, 6.968, 15.503], [8.652, 5.087, 14.73], [10.113, 8.234, 17.761], [7.118, 6.994, 14.526], [10.51, 3.005, 12.36], [9.827, 4.575, 17.665]]}, "notes_on_the_results": {"known_limit": "Where our DFT code holds a lanthanide's 4f shell in the core, it uses pslibrary's PAW files with an added f projector. That projector was set by agreement with VASP, so a repeat in VASP isn't wholly independent. "}, "run_times": ["melt and quench of 2 cells with the learned potential PET-MAD, 64 runs (164 atoms): 2,202 to 6,378 s each on 4 vCPUs (AMD EPYC, Intel Xeon).", "r²SCAN relaxation in our DFT code, 128 runs (164 atoms): 132 to 704 s each on 16 vCPUs (AMD EPYC, Intel Xeon).", "HSE06 single point in our DFT code, 4 runs (164 atoms): 435 to 778 s each on 16 vCPUs (AMD EPYC)."]}